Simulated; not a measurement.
{"material": "amorphous Y₀.₇La₀.₃O₀.₉₁N₀.₃₉ on GaN", "family": "amorphous insulators on GaN and silicon carbide", "design": {"channel": "GaN", "host": "Y", "guest": "La", "share": 0.3, "nitrogen": 0.3}, "what": "one cell of amorphous Y₀.₇La₀.₃O₀.₉₁N₀.₃₉", "formula": "La13Y30N17O39", "method": "Quenched from the melt with the learned potential PET-MAD, which also gave the vibrations, and relaxed with its cell in r²SCAN (our DFT code). The gap with vibrations is from one snapshot, so its difference from the gap at rest is noisy. A gap is at Γ. It passes over one filled level for every 20 anions, and up to as many empty ones that are spread over fewer than ten atoms. The optical permittivity is from r²SCAN in VASP.", "check_against_measurements": {"summary": "Barriers for holes were compared with 18 photoemission values from three groups, mostly of simple oxides on GaN. A change of insulator within one group's values was 0.63 eV off, against 1.03 eV for predicting no change, but among the metal oxides alone it was hardly better than predicting no change. Barriers for electrons failed the same check (1.6 eV off, no better than no change), and oxynitrides, the interface's own dipole and the other properties are unchecked.", "properties": {"barrier for holes": {"bar": "missed, with an error in a change of 0.63 eV, where 0.5 was allowed and predicting no change gives 1.03", "least_change_taken_as_resolved": "0.65 eV"}}, "failed": {"barrier for electrons": "an error in a change of 1.63 eV, against a bar of 0.50 and 1.60 for predicting no change"}}, "known_limit": "Against 12 measured cases on GaN and SiC, ten of this method's conduction edges were within about 0.8 eV, as often high as low. MgO's was about 3 eV too low, and that of an oxide of Al and Ti 1.5 eV too high. So a change in the barrier for electrons between insulators was no better than predicting none.", "caveats": ["By our own rule, a cell is partly crystallised if its cations' strongest Bragg peak is over half a perfect crystal's. Glassy ones have 0.15 to 0.4 of it, and some lie between.", "The hybrid's gaps of these glasses can miss those of real films by about 2 eV either way. Silica's is 9.9 eV against a measured 8.9 (Afanas'ev and Stesmans, 2000), and MgO's barriers on GaN are 2.3 eV for holes and 0.1 for electrons, against a measured 1.2 and 2.8 (Supardan and colleagues, 2019)."], "quench_ps": 13.8, "partly_crystallised": false, "density_g_cm3": 4.965, "optical_permittivity_zz": 4.57, "gap_ev": {"r2scan": 2.063, "hse06": 2.781, "dielectric_dependent_pbe0": 3.292, "dielectric_dependent_pbe0_with_vibrations": 2.989}, "cations": {"La": {"anions_around": 5.615, "median_bond_angstrom": 2.464}, "Y": {"anions_around": 5.333, "median_bond_angstrom": 2.284}}, "largest_force_left_ev_angstrom": 0.065, "structure_from_learned_potential": {"lattice_angstrom": [[12.142, 0.0, 0.0], [0.0, 12.142, 0.0], [0.0, 0.0, 12.142]], "sites_fractional": [["La", 0.1197, 0.2567, 0.2025], ["O", 0.9794, 0.1779, 0.6124], ["N", 0.6604, 0.7887, 0.1965], ["Y", 0.725, 0.4169, 0.8368], ["La", 0.5537, 0.9841, 0.6121], ["Y", 0.4541, 0.0014, 0.8932], ["Y", 0.3811, 0.9192, 0.3673], ["Y", 0.1538, 0.9028, 0.5447], ["O", 0.5639, 0.6358, 0.0123], ["N", 0.1901, 0.7275, 0.6037], ["N", 0.4697, 0.7197, 0.5564], ["Y", 0.9096, 0.3615, 0.0333], ["N", 0.6118, 0.4517, 0.5105], ["Y", 0.8312, 0.8277, 0.6311], ["N", 0.0015, 0.738, 0.9057], ["Y", 0.866, 0.2085, 0.291], ["Y", 0.2249, 0.7106, 0.2368], ["N", 0.4788, 0.1712, 0.9923], ["La", 0.0781, 0.1492, 0.7766], ["Y", 0.015, 0.6292, 0.0524], ["O", 0.2653, 0.2705, 0.0853], ["O", 0.6943, 0.0513, 0.0776], ["Y", 0.9417, 0.3404, 0.5429], ["O", 0.0282, 0.2861, 0.9098], ["Y", 0.3525, 0.112, 0.1011], ["La", 0.3246, 0.1384, 0.6213], ["Y", 0.4869, 0.7556, 0.1288], ["O", 0.5671, 0.371, 0.751], ["Y", 0.9672, 0.4911, 0.2798], ["La", 0.3959, 0.4372, 0.1388], ["La", 0.8842, 0.0912, 0.9994], ["O", 0.1669, 0.532, 0.853], ["Y", 0.1769, 0.3724, 0.956], ["O", 0.8837, 0.9166, 0.0894], ["La", 0.0247, 0.6597, 0.5052], ["La", 0.6423, 0.0194, 0.2715], ["O", 0.6859, 0.206, 0.2518], ["Y", 0.322, 0.6727, 0.4674], ["O", 0.8275, 0.4047, 0.214], ["N", 0.4251, 0.6382, 0.7841], ["La", 0.2421, 0.4434, 0.6872], ["N", 0.5813, 0.4194, 0.1713], ["O", 0.8039, 0.3917, 0.6712], ["N", 0.9672, 0.8806, 0.5251], ["O", 0.1788, 0.026, 0.6747], ["Y", 0.1297, 0.8782, 0.9685], ["Y", 0.4404, 0.2769, 0.8481], ["O", 0.4984, 0.8774, 0.7626], ["O", 0.3252, 0.3792, 0.3132], ["N", 0.4678, 0.1168, 0.7428], ["Y", 0.181, 0.4133, 0.422], ["Y", 0.8805, 0.0576, 0.5156], ["Y", 0.8436, 0.6689, 0.8459], ["O", 0.7405, 0.8111, 0.865], ["O", 0.8421, 0.0358, 0.3379], ["Y", 0.4314, 0.3614, 0.4579], ["La", 0.6755, 0.3797, 0.3285], ["O", 0.5322, 0.8635, 0.989], ["O", 0.5636, 0.9264, 0.42], ["O", 0.7535, 0.721, 0.5173], ["O", 0.3525, 0.9608, 0.5415], ["N", 0.761, 0.2796, 0.953], ["O", 0.893, 0.5139, 0.4547], ["O", 0.358, 0.5079, 0.5429], ["O", 0.0916, 0.4617, 0.5796], ["O", 0.0323, 0.0185, 0.9032], ["Y", 0.7124, 0.8782, 0.038], ["O", 0.9054, 0.649, 0.2013], ["La", 0.9403, 0.8436, 0.2381], ["La", 0.715, 0.5767, 0.1177], ["O", 0.3357, 0.6328, 0.1066], ["Y", 0.7686, 0.5519, 0.5821], ["N", 0.9575, 0.1969, 0.1367], ["Y", 0.6526, 0.2917, 0.6006], ["O", 0.5155, 0.2136, 0.5106], ["N", 0.8337, 0.5326, 0.9681], ["O", 0.7495, 0.988, 0.6113], ["Y", 0.6347, 0.2324, 0.0727], ["O", 0.2098, 0.8379, 0.3795], ["O", 0.2774, 0.3081, 0.5393], ["Y", 0.1009, 0.6818, 0.7721], ["O", 0.2373, 0.7712, 0.8557], ["O", 0.4381, 0.0307, 0.2385], ["O", 0.2537, 0.277, 0.7875], ["N", 0.0706, 0.4446, 0.1126], ["Y", 0.5742, 0.7296, 0.8541], ["N", 0.0986, 0.7843, 0.1321], ["N", 0.0297, 0.3251, 0.3647], ["La", 0.5974, 0.7405, 0.4013], ["O", 0.294, 0.9901, 0.9867], ["N", 0.4103, 0.7448, 0.3064], ["Y", 0.3539, 0.7859, 0.7028], ["O", 0.9253, 0.6612, 0.6771], ["O", 0.1447, 0.587, 0.3614], ["Y", 0.3213, 0.6118, 0.9257], ["O", 0.796, 0.2477, 0.4708], ["O", 0.3579, 0.4318, 0.9441], ["Y", 0.5124, 0.561, 0.6462], ["O", 0.6815, 0.6002, 0.7453]]}, "structure_after_r2scan": {"lattice_angstrom": [[12.17, -0.227, -0.098], [-0.227, 11.79, 0.119], [-0.098, 0.119, 12.443]], "sites_fractional": [["La", 0.1261, 0.2771, 0.2036], ["O", 0.9822, 0.174, 0.6125], ["N", 0.6576, 0.7892, 0.1942], ["Y", 0.7236, 0.4225, 0.8398], ["La", 0.5596, 0.9236, 0.585], ["Y", 0.4808, 0.014, 0.8789], ["Y", 0.3853, 0.9099, 0.353], ["Y", 0.1605, 0.9098, 0.5396], ["O", 0.55, 0.6343, 0.0221], ["N", 0.1884, 0.7317, 0.6083], ["N", 0.4692, 0.737, 0.5632], ["Y", 0.9057, 0.3683, 0.0362], ["N", 0.6036, 0.4662, 0.5201], ["Y", 0.8354, 0.8239, 0.6241], ["N", 0.0077, 0.7357, 0.9019], ["Y", 0.8654, 0.2127, 0.2831], ["Y", 0.2196, 0.7014, 0.2384], ["N", 0.4821, 0.1718, 0.9922], ["La", 0.0923, 0.1435, 0.7674], ["Y", 0.006, 0.6358, 0.0563], ["O", 0.2414, 0.231, 0.0721], ["O", 0.7097, 0.0472, 0.0686], ["Y", 0.9303, 0.337, 0.5478], ["O", 0.0186, 0.2756, 0.908], ["Y", 0.3494, 0.0887, 0.0806], ["La", 0.351, 0.1402, 0.6103], ["Y", 0.4794, 0.7806, 0.1269], ["O", 0.5551, 0.3933, 0.7629], ["Y", 0.9565, 0.495, 0.2894], ["La", 0.4081, 0.474, 0.1597], ["La", 0.9044, 0.1003, 0.9924], ["O", 0.1728, 0.5193, 0.8466], ["Y", 0.1736, 0.3602, 0.9539], ["O", 0.8937, 0.9183, 0.0878], ["La", 0.0244, 0.6627, 0.507], ["La", 0.6653, 0.9933, 0.2679], ["O", 0.6757, 0.1975, 0.2493], ["Y", 0.3189, 0.6849, 0.4784], ["O", 0.818, 0.4031, 0.2169], ["N", 0.4194, 0.635, 0.7876], ["La", 0.2439, 0.4429, 0.6846], ["N", 0.5736, 0.4945, 0.2563], ["O", 0.7884, 0.3802, 0.676], ["N", 0.9737, 0.8773, 0.5218], ["O", 0.1989, 0.0231, 0.6721], ["Y", 0.1372, 0.874, 0.9586], ["Y", 0.4356, 0.2924, 0.8619], ["O", 0.4996, 0.8774, 0.7616], ["O", 0.3088, 0.3942, 0.3099], ["N", 0.4946, 0.1529, 0.7361], ["Y", 0.172, 0.4113, 0.4304], ["Y", 0.8823, 0.0593, 0.5074], ["Y", 0.8434, 0.6748, 0.8455], ["O", 0.7409, 0.8122, 0.8712], ["O", 0.8524, 0.0286, 0.3309], ["Y", 0.4311, 0.3871, 0.4485], ["La", 0.6785, 0.3674, 0.3604], ["O", 0.5443, 0.8696, 0.9815], ["O", 0.5636, 0.9086, 0.3997], ["O", 0.7308, 0.7232, 0.5246], ["O", 0.3598, 0.9674, 0.5205], ["N", 0.7566, 0.2865, 0.9556], ["O", 0.8733, 0.5074, 0.4542], ["O", 0.3571, 0.5183, 0.5445], ["O", 0.0864, 0.4621, 0.582], ["O", 0.0441, 0.0176, 0.8973], ["Y", 0.7247, 0.8728, 0.0361], ["O", 0.9056, 0.6573, 0.2064], ["La", 0.9617, 0.8556, 0.2367], ["La", 0.7083, 0.5848, 0.1331], ["O", 0.3312, 0.6495, 0.1048], ["Y", 0.7617, 0.5486, 0.5879], ["N", 0.9599, 0.2047, 0.1372], ["Y", 0.6152, 0.2772, 0.638], ["O", 0.5092, 0.2349, 0.5002], ["N", 0.8314, 0.5434, 0.9741], ["O", 0.7518, 0.9804, 0.5983], ["Y", 0.6434, 0.21, 0.0706], ["O", 0.2083, 0.8337, 0.3777], ["O", 0.2795, 0.309, 0.5385], ["Y", 0.0969, 0.6691, 0.7725], ["O", 0.2349, 0.7606, 0.855], ["O", 0.4354, 0.9698, 0.1955], ["O", 0.256, 0.281, 0.7968], ["N", 0.0711, 0.4537, 0.1099], ["Y", 0.5722, 0.7283, 0.8634], ["N", 0.1086, 0.7921, 0.1283], ["N", 0.021, 0.3262, 0.3666], ["La", 0.5876, 0.6958, 0.3823], ["O", 0.3135, 0.9817, 0.9501], ["N", 0.4032, 0.7266, 0.3115], ["Y", 0.3454, 0.7888, 0.7175], ["O", 0.9221, 0.6572, 0.6764], ["O", 0.1284, 0.5853, 0.364], ["Y", 0.3202, 0.6072, 0.93], ["O", 0.805, 0.2338, 0.4622], ["O", 0.3567, 0.4286, 0.9725], ["Y", 0.5136, 0.5717, 0.6511], ["O", 0.6823, 0.6064, 0.7497]]}, "run_times": ["r²SCAN and HSE06 on the channel's crystal in our DFT code (4 atoms): 11 s on 16 vCPUs (Intel Xeon).", "melt, quench and vibrations of the glass with PET-MAD, 6 runs (99 atoms): 1,028 to 2,848 s each on 4 vCPUs (AMD EPYC, Intel Xeon).", "r²SCAN relaxation of the glass in our DFT code, 6 runs (99 atoms): 327 to 787 s each on 16 vCPUs (AMD EPYC, Intel Xeon).", "levels of the glass in our DFT code, once with HSE06 and twice with dielectric-dependent PBE0, 6 runs (99 atoms): 274 to 554 s each on 16 vCPUs (AMD EPYC, Intel Xeon).", "melt and quench of the insulator on the channel with PET-MAD, 10 runs (275 atoms): 1,090 to 7,419 s each on 16 vCPUs (AMD EPYC).", "r²SCAN relaxation of the stack in our DFT code, 10 runs (365 atoms): 474 to 1,886 s each on 16 vCPUs (AMD EPYC, Intel Xeon)."]}